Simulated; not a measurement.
{"material": "perovskite SrTiO₃ with 1 In for Ti and 1 F for O in 4 formula units, in the lowest arrangement found, stress-free", "wanted": "its permittivity, soft modes and gap, as a capacitor's dielectric", "series": ["perovskite SrTiO₃ with 1 M for Ti and 1 F for O in 4 formula units, in the lowest arrangement found, stress-free: M changes", "perovskite SrTiO₃ with n times 1 In for Ti and 1 F for O, in the lowest arrangement found, stress-free: the share changes", "perovskite SrTiO₃ with 1 In for Ti in 4 formula units, made neutral, in the lowest arrangement found, stress-free: what makes it neutral changes"], "method": "Plane-wave PAW DFT in VASP 6.6.1 (a patched build, r10), at 0 K and without spin, in a neutral periodic cell, Sr₄Ti₃InO₁₁F. It has a cutoff of 600 eV, mostly the GW potentials, a correction for Pulay stress, and 16 k-points, moved a quarter of a step off Γ. The learned potential PET-MAD relaxed all 4 distinct arrangements of the added and missing atoms. It then searched for distortions from 37 shaken starts, and PBEsol relaxed its lowest 2 minima and went on from the lowest. Each functional relaxed the atoms and the lattice itself, and went on downhill wherever a vibration at Γ was unstable, alone or with a strain, whose stiffness was taken from the learned potential. So only distortions with this cell's period were tried. PBEsol then relaxed the cell again from forms in which some or all of its oppositely polarised chains of octahedra were made parallel. None ended in another form of this phase that was clearly lower. Force constants are by central differences: along all 57 directions in PBEsol, and along the soft and polar ones (17 in r²SCAN+rVV10 and 17 in the LDA) in the others, with PBEsol's between the rest. Optical permittivities and Born charges are by perturbation theory, which VASP doesn't have for meta-GGAs. So each permittivity that is labelled r²SCAN+rVV10 has that functional's structure and forces, but PBEsol's optical part and Born charges on that structure. For fields of 1 MV/cm, the atoms are relaxed at fixed strain under the field's forces on their zero-field Born charges, with the symmetry that the field leaves. Gaps are on a finer mesh through Γ. A hybrid's is for the r²SCAN+rVV10 structure, as PBEsol's gap there plus the hybrid's change from it on a coarse mesh. The dielectric-dependent hybrid is PBE0 with its share of exact exchange set to 1 over PBEsol's mean optical permittivity there.", "definitions": "Permittivities are relative and at fixed strain, for one domain with classical ions at 0 K, and have no part from moving walls, hopping defects or carriers. a, b and c are the conventional axes of the ideal perovskite structure, as this cell deforms them. Where it shears them, values along a, b and c are along the three perpendicular directions that lie nearest to them. A mean is a third of the trace. A numerical range is for every force constant being 0.1 eV/Å² stiffer or softer, and a permittivity is given as over a value where a direction that carries a dipole is too flat to resolve. The permittivity between two fields is the change in electric displacement over the change in field, each applied to the relaxed cell. An axis's soft mode is the lowest transverse vibration that gives at least a tenth of the ions' permittivity along it, or else the one that gives most. Where several give about a tenth, a slight change in the forces can change which that is. A negative frequency is an imaginary one. A polar distortion is one that allows a polarisation which the ions on their ideal sites wouldn't, and may be only a dopant's off-centring. Shifts are from the nearest ideal sites, less the anions' mean shift. Their polarisation has no part from the electrons, and includes that of the atoms that move around a dopant or vacancy, which isn't ferroelectricity. Space groups hold within 0.012 Å, and coordinations are Hoppe's effective ones. A cell's framework is the bonds of the cations on Ti's sites, up to 1.3 times each one's mean length. The cell counts as its phase while it keeps most of the ideal framework's bonds, gains few others, and keeps roughly its shape, so it may be tilted, distorted, or rebuilt around a dopant.", "known_errors": ["Against measurements, where the first method is judged by marks that were set beforehand. In these checks alone, a cell with any polar distortion counts as having a 1/ε of 0, since none of the measured crystals is ferroelectric.", "1/ε of titanates and KTaO₃ at room temperature, in r²SCAN+rVV10, PBEsol and the LDA: 5 values are off by a mean 46%, 61% and 32%, or with signs −43%, −61% and −12% (mark 20%). That misses. Scored again afterwards, with each polar cell's own permittivity: 5 values are off by a mean 36%, 42% and 32%, or with signs −33%, −41% and −12%.", "1/ε of rutile, titanates and BaZrO₃ under 50 K, in r²SCAN+rVV10, PBEsol and the LDA: 6 values are off by a mean 32%, 49% and 31%, or with signs −27%, −49% and −2.7% (mark 20%). That misses.", "1/ε between undoped oxides or their axes, in r²SCAN+rVV10, PBEsol and the LDA: 20 changes are off by 23%, 24% and 26% of their mean size (mark 50%); the sign is right in 20, 20 and 20 of 20 (mark 80%). That passes. Scored again afterwards, with each polar cell's own permittivity: 20 changes are off by 24%, 26% and 26% of their mean size; the sign is right in 20, 19 and 20 of 20.", "1/ε with doping or alloying, in rutile, perovskites and MgO, where Al in rutile has only a sign, in r²SCAN+rVV10, PBEsol and the LDA: 7 changes are off by 132%, 122% and 136% of their mean size (mark 50%); the sign is right in 8, 5 and 7 of 10 (mark 80%). That misses. Scored again afterwards, with each polar cell's own permittivity: 7 changes are off by 62%, 72% and 63% of their mean size; the sign is right in 8, 6 and 7 of 10.", "Whether a crystal, alloy or strained film is ferroelectric when cold, in r²SCAN+rVV10, PBEsol and the LDA: it's right in 17, 15 and 17 of 19 (mark 80%). That passes.", "SrTiO₃'s permittivity between ±1 MV/cm at room temperature, from a fit that is probably extrapolated, and which of two directions in rutile a field lowers more, in r²SCAN+rVV10, PBEsol and the LDA: 1 value is off by 39%, 54% and 17%, or with signs 39%, 54% and 17% (mark 30%); the sign is right in 1, 1 and 1 of 1 (mark 100%). That misses.", "Undoped oxides' soft modes at room temperature, in r²SCAN+rVV10, PBEsol and the LDA: 11 values are off by a mean 17%, 27% and 15%, or with signs −14%, −27% and −9% (mark 15%). That misses.", "Undoped oxides' lattice constants at room temperature, in r²SCAN+rVV10, PBEsol and the LDA: 12 values are off by a mean 0.2%, 0.3% and 1.2%, or with signs −0.2%, −0.3% and −1.2% (mark 0.5%). That passes.", "Undoped oxides' optical permittivity, which for the first method is PBEsol's on its structure, in r²SCAN+rVV10, PBEsol and the LDA: 7 values are off by a mean 15%, 16% and 15%, or with signs 15%, 16% and 15% (mark 10%). That misses.", "Undoped oxides' gaps, mostly optical ones, in HSE06, the dielectric-dependent hybrid, r²SCAN+rVV10, PBEsol and the LDA: 18 values are off by a mean 8%, 6%, 29%, 42% and 40%, or with signs −2.6%, 3.0%, −29%, −42% and −40% (mark 10%); 11 changes are off by 38%, 20%, 38%, 48% and 43% of their mean size (mark 50%); the sign is right in 10, 11, 10, 9 and 10 of 11 (mark 80%). That passes.", "Undoped SrTiO₃ is slightly ferroelectric here in r²SCAN+rVV10 and PBEsol, but not in the LDA, so a change that undoes this can raise its permittivity. The real crystal isn't polar even when cold, because of its ions' quantum motion, which is left out here.", "A ferroelectric cell's permittivity is that of one frozen domain. So a dopant or strain that makes it more polar can lower it here, and yet raise it at room temperature, by bringing the Curie point nearer. No such permittivity has a check against measurements.", "A finer k-mesh moved a soft mode's force constant by up to 0.1 eV/Å² in rutile, anatase and SrTiO₃, which is about 3% of a permittivity of 100, and 30% of one of 1,000. Equivalent axes can differ by as much. Four cases were repeated whole on finer meshes, which moved their gaps by under 1%.", "In the first 63 repeats in Quantum ESPRESSO, with other potentials, PBEsol's 1/ε differed by a median 3%. Soft crystals differed more: KTaO₃'s permittivity was about 330 here and 2,500 there, and BaO's 109 and 75.", "A doped cell is one arrangement, and not an average over them. So the arrangement, and the cell's shape, can decide the sign of a change, and of a trend with the share.", "The learned potential slightly favours polar forms. Of the first 135 cells that were searched again from another seed, two ended lower, by 1 and 4 meV per formula unit. "], "doubts": ["Some of these results are doubtful; see the notes after them."], "static_permittivity_along_a_b_c": {"r²SCAN+rVV10": [108, 50.5, 42.5], "PBEsol": [105, 43.7, 39.2], "LDA": [87.8, 68.3, 60.0]}, "mean_static_permittivity": {"r²SCAN+rVV10": 67.0, "PBEsol": 62.5, "LDA": 72.0}, "principal_static_permittivities": {"r²SCAN+rVV10": [41.5, 50.6, 109], "PBEsol": [38.3, 43.7, 105], "LDA": [56.6, 68.2, 91.3]}, "optical_permittivity_along_a_b_c": {"PBEsol on the r²SCAN+rVV10 structure": [5.32, 4.88, 5.18], "PBEsol": [5.31, 4.84, 5.12], "LDA": [5.37, 4.96, 5.24]}, "along a (the most polarisable axis in PBEsol)": {"static_permittivity's_numerical_range": {"r²SCAN+rVV10": [98.2, "no upper bound"], "PBEsol": [96.9, 116], "LDA": [81.9, 98.6]}, "permittivity_between_fields_of_±1_MV_per_cm": {"r²SCAN+rVV10": 86.8, "PBEsol": 89.6, "LDA": 80.3}, "polarisation_gained_in_each_field_uC_per_cm2": {"r²SCAN+rVV10": [7.52, 7.68], "PBEsol": [8.91, 6.77], "LDA": [7.48, 6.57]}, "energy_stored_in_each_field_J_per_cm3": {"r²SCAN+rVV10": [3.41, 3.45], "PBEsol": [4.2, 3.02], "LDA": [3.65, 3.08]}}, "soft_mode_along_a_b_c_per_cm": {"r²SCAN+rVV10": [41, 109, 156], "PBEsol": [94, 112, 60], "LDA": [97, 100, 51]}, "its_share_of_the_ions'_permittivity": {"r²SCAN+rVV10": [0.11, 0.13, 0.23], "PBEsol": [0.19, 0.1, 0.11], "LDA": [0.11, 0.14, 0.11]}, "the_cell's_lowest_and_highest_optical_vibration_per_cm": {"PBEsol": [60, 792]}, "gap_eV": {"r²SCAN+rVV10": 2.52, "PBEsol": 2.21, "LDA": 2.06, "HSE06": 3.67, "dielectric-dependent hybrid": 3.91}, "dielectric-dependent_hybrid's_share_of_exact_exchange": 0.195, "space_group": {"r²SCAN+rVV10": "P1, with a polar distortion", "PBEsol": "P1, with a polar distortion", "LDA": "P1, with a polar distortion"}, "a_b_c_A": {"r²SCAN+rVV10": [3.905, 3.981, 3.993], "PBEsol": [3.907, 3.987, 3.98], "LDA": [3.87, 3.931, 3.944]}, "angles_deg": {"r²SCAN+rVV10": [89.8, 90.1, 90.0], "PBEsol": [89.7, 90.1, 90.0], "LDA": [89.7, 90.1, 89.9]}, "volume_per_formula_unit_A3": {"r²SCAN+rVV10": 62.08, "PBEsol": 62.0, "LDA": 60.0}, "mean_polar_shift_of_Ti_along_a_b_c_A": {"r²SCAN+rVV10": [0.014, 0.001, -0.066], "PBEsol": [-0.001, 0.012, -0.078], "LDA": [0.008, -0.009, -0.053]}, "polarisation_of_the_ions'_shifts_by_formal_charges_uC_per_cm2": {"r²SCAN+rVV10": 7.5, "PBEsol": 9.7, "LDA": 6.3}, "mean_angle_at_the_anions_that_join_octahedra_deg": {"r²SCAN+rVV10": 165.9, "PBEsol": 163.8, "LDA": 164.6}, "what_explains_them_in_r²SCAN+rVV10": {"by_element": {"Sr": {"mean_bond_A": 2.714, "shortest_bond_A": 2.521, "coordination": 10.1, "largest_shift_A": 0.17, "mean_PBEsol_born_charge_along_a_b_c_e": [2.46, 2.58, 2.57]}, "Ti": {"mean_bond_A": 1.938, "shortest_bond_A": 1.807, "coordination": 5.6, "largest_shift_A": 0.16, "mean_PBEsol_born_charge_along_a_b_c_e": [6.55, 5.63, 6.02]}, "In": {"mean_bond_A": 2.115, "shortest_bond_A": 2.091, "coordination": 6.0, "largest_shift_A": 0.1, "mean_PBEsol_born_charge_along_a_b_c_e": [4.04, 3.4, 4.24]}, "O": {"largest_shift_A": 0.56, "mean_PBEsol_born_charge_along_a_b_c_e": [-2.94, -2.59, -2.83]}, "F": {"largest_shift_A": 0.48, "mean_PBEsol_born_charge_along_a_b_c_e": [-1.21, -2.17, -1.46]}}, "framework's_bonds": {"ideal": 24, "lost": 0, "new": 0}, "valence_edge": {"over_the_mean_potential_at_the_oxygen_cores_eV": 122.14, "elements'_shares": {"O": 0.97}}, "conduction_edge": {"over_the_mean_potential_at_the_oxygen_cores_eV": 124.65, "elements'_shares": {"Ti": 0.91, "O": 0.06}}}, "changes": {"from": "perovskite SrTiO₃, stress-free", "1000 over the mean static permittivity": {"r²SCAN+rVV10": 13.4, "PBEsol": 12.9, "LDA": 12.4, "methods_agree_on_the_sign": "yes"}, "the permittivity between fields of ±1 MV/cm along the most polarisable axis": {"r²SCAN+rVV10": -152.2, "PBEsol": -177.4, "LDA": -114.7, "methods_agree_on_the_sign": "yes"}, "the gap, in eV": {"r²SCAN+rVV10": 0.14, "PBEsol": 0.09, "LDA": 0.08, "HSE06": 0.18, "dielectric-dependent hybrid": 0.49, "methods_agree_on_the_sign": "yes"}}, "wholly_in_r²SCAN+rVV10": {"no_result": "The runs in finite fields, for r²SCAN+rVV10's own optical permittivity and Born charges, hadn't converged, since those charges were far from adding up to zero."}, "r²SCAN+rVV10_structure": {"cell_A": [[3.907, 3.983, 0.005], [3.904, -3.98, -0.01], [0.005, -0.015, -7.986]], "fractional_positions": {"Sr": "0.9982 0.9943 0.5106; 0.0043 0.9922 0.9915; 0.5026 0.5061 0.5185; 0.5000 0.4964 0.9850", "Ti": "0.0049 0.4919 0.7489; 0.5072 0.9943 0.7590; 0.4892 0.0220 0.2608", "In": "0.0111 0.4887 0.2502", "O": "0.9738 0.5135 0.5102; 0.0008 0.5021 0.9875; 0.2337 0.2434 0.7407; 0.5130 0.9931 0.4977; 0.3331 0.3031 0.2572; 0.4894 0.0044 0.9948; 0.2578 0.7427 0.7448; 0.2138 0.8147 0.2512; 0.7299 0.2656 0.7512; 0.7532 0.7679 0.7566; 0.8020 0.1677 0.2437", "F": "0.6821 0.6960 0.2397"}}, "notes_on_the_results": {"doubts": ["In r²SCAN+rVV10 a vibration that carries a dipole is so soft that the static permittivity along a (the most polarisable axis in PBEsol) is uncertain by more than 20%.", "In r²SCAN+rVV10, PBEsol and the LDA the cell is polar, so its permittivity may be a frozen ferroelectric's, and far from that at room temperature."]}, "run_times": ["a search with the learned potential PET-MAD (20 atoms): 138 s on 16 vCPUs (Intel Xeon).", "PBEsol relaxation in VASP, 5 runs (20 atoms): 258 to 729 s each on 16 vCPUs (AMD EPYC, Intel Xeon).", "PBEsol forces on displaced atoms in VASP, 7 runs (20 atoms): 613 to 1,382 s each on 16 vCPUs (AMD EPYC, Intel Xeon).", "r²SCAN+rVV10 relaxation in VASP, 2 runs (20 atoms): 954 to 1,426 s each on 16 vCPUs (AMD EPYC).", "PBEsol permittivity and Born charges by perturbation theory in VASP, 2 runs (20 atoms): 2,258 to 2,574 s each on 16 vCPUs (AMD EPYC).", "r²SCAN+rVV10 forces on displaced atoms in VASP, 8 runs (20 atoms): 592 to 1,039 s each on 16 vCPUs (AMD EPYC, Intel Xeon).", "r²SCAN+rVV10 relaxation under constant forces in VASP, 3 runs (20 atoms): 690 to 1,378 s each on 16 vCPUs (AMD EPYC, Intel Xeon).", "PBEsol relaxation under constant forces in VASP, 2 runs (20 atoms): 349 to 394 s each on 16 vCPUs (AMD EPYC, Intel Xeon).", "LDA relaxation in VASP (20 atoms): 228 s on 16 vCPUs (Intel Xeon).", "LDA forces on displaced atoms in VASP, 3 runs (20 atoms): 482 to 539 s each on 16 vCPUs (AMD EPYC, Intel Xeon).", "LDA permittivity and Born charges by perturbation theory in VASP (20 atoms): 1,261 s on 16 vCPUs (Intel Xeon).", "LDA relaxation under constant forces in VASP, 2 runs (20 atoms): 229 to 373 s each on 16 vCPUs (AMD EPYC).", "r²SCAN+rVV10 levels on a fine mesh in VASP (20 atoms): 472 s on 16 vCPUs (AMD EPYC).", "PBEsol levels on a fine mesh in VASP, 2 runs (20 atoms): 202 to 269 s each on 16 vCPUs (AMD EPYC).", "LDA levels on a fine mesh in VASP (20 atoms): 227 s on 16 vCPUs (AMD EPYC).", "HSE06 single point in VASP (20 atoms): 620 s on 32 vCPUs (Intel Xeon).", "dielectric-dependent hybrid single point in VASP (20 atoms): 433 s on 32 vCPUs (AMD EPYC).", "r²SCAN+rVV10 permittivity and Born charges in finite fields in VASP (20 atoms): 2,402 s on 32 vCPUs (AMD EPYC)."]}